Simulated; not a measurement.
{"formula": "Zn5Te4Se", "space_group": "P3m1", "property": "electronic permittivity and Born charges", "method": {"name": "HSE06 perturbation theory, with the ions held, on the structure from r²SCAN+rVV10", "program": "dft", "known_error": "In our tests of HSE06 on 19 crystals without moments, the electronic permittivity was typically 2% from the measured one, and at worst 35% too low."}, "notes": ["Those differ slightly, which adds to the error of any difference between the runs, and can by itself fail a check.", "The structure's stability wasn't tested in HSE06.", "The values leave out spin–orbit coupling.", "The remaining notes are on the crystal's structure and ground state.", "Without spin–orbit coupling, a narrow gap in r²SCAN+rVV10 of a compound of Sb, Te, Hg or Tl can be too wide as well as too narrow.", "With spin–orbit coupling a gap in r²SCAN+rVV10 is usually too narrow, so it needn't be nearer the real one than the gap without."], "caution": "Some of these results are doubtful; see the notes after them.", "structure": {"cell": {"a": 4.231, "c": 34.802}, "sites": [["Zn", "1a", 0, 0, 0], ["Zn", "1a", 0, 0, 0.193], ["Zn", "1a", 0, 0, 0.3863], ["Zn", "1a", 0, 0, 0.5911], ["Zn", "1a", 0, 0, 0.7955], ["Zn", "1b", "1/3", "2/3", 0.1024], ["Zn", "1b", "1/3", "2/3", 0.2957], ["Zn", "1b", "1/3", "2/3", 0.4888], ["Zn", "1b", "1/3", "2/3", 0.6933], ["Zn", "1b", "1/3", "2/3", 0.8978], ["Te", "1a", 0, 0, 0.0756], ["Te", "1a", 0, 0, 0.2689], ["Te", "1a", 0, 0, 0.4622], ["Te", "1a", 0, 0, 0.6666], ["Te", "1a", 0, 0, 0.8711], ["Te", "1b", "1/3", "2/3", 0.5644], ["Te", "1b", "1/3", "2/3", 0.7689], ["Te", "1b", "1/3", "2/3", 0.9733], ["Se", "1b", "1/3", "2/3", 0.1728], ["Se", "1b", "1/3", "2/3", 0.3661]], "relaxed_in": "r²SCAN+rVV10", "starting_structure": "a calculated one from the Alexandria database"}, "values": {"electronic_permittivity": null, "refractive_index": null, "principal_refractive_indices": null, "birefringence": null, "reflectance_below_the_gap": null, "electronic_polarisability_Å3_per_formula_unit": null, "electronic_permittivity_tensor": null, "born_charges_e": null}, "ground_state": {"method": "r²SCAN+rVV10", "program": "dft", "energy_above_hull_meV_per_atom": 23, "magnetic_order": "none"}, "notes_on_the_results": {"notes": ["The numbers that follow are only as calculated, and are too unsure to count as results. The response to a field didn't converge with the k-points of our usual mesh, and no finer one was run.", "Electronic permittivity ε∞, with the ions held: 6.66 in the plane of a and b and 7.13 along c, with a mean of 6.82. Well below the gap and above the vibrations, the mean gives a refractive index of 2.611, and the birefringence is 0.089, with the higher index for a field along c.", "Born charges in e, as means over directions, with their range over an element's sites: Zn +1.90 to +2.21, Te −1.93 to −1.90, Se −2.28.", "Where the gap without exact exchange is narrow or closed, as it is here, HSE06's electronic permittivity can be far off.", "The remaining notes are on the crystal's structure and ground state.", "The ground state's band edges weren't searched for again with spin–orbit coupling, so its gap with that may be too wide."]}, "run_times": {"this_property": ["HSE06 single point (20 atoms, 25 k-points): 55 s on 16 vCPUs (Intel Xeon).", "HSE06 DFPT permittivity and Born charges with their ground state (20 atoms, 25 k-points): 22 min on 32 vCPUs (Intel Xeon).", "r²SCAN DFPT permittivity and Born charges with their ground state (20 atoms, 25 k-points): 2.9 min on 16 vCPUs (Intel Xeon).", "r²SCAN DFPT permittivity and Born charges with their ground state (20 atoms, 64 k-points, 242-point k-mesh for the density and further k-points of its own for the field's response): 10 s on one H100 GPU.", "Together these used 13 vCPU-hours and 10 s of an H100."]}}